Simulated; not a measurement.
{"formula": "SnS", "space_group": "Pnma", "property": "the electronic and static permittivities, Born charges and optical vibrations at Γ", "method": {"name": "the dielectric response, starting from the crystal as relaxed in HSE06+D3", "program": "our DFT code", "as_run": ["Our DFT code calculated the response to a field and the vibrations at Γ by perturbation theory in HSE06+D3, for the relaxed crystal. The force constants come from a coarser k-mesh than usual, and are corrected by the change that r²SCAN shows between the two."], "in_general": "Perturbation theory gives the electronic permittivity and, except in most magnets, the Born charges. Where it can't take the ground state's functional, another stands in. Harmonic vibrations give the ions' part. Against measurements, r²SCAN's electronic permittivity was typically 5% off (HSE06's 2%), at worst 31% high or 66% low, and the top frequency 3%. Across 120 crystals, r²SCAN's static permittivity was typically 4% off below 20, and 21% above. Our DFT code gives the electrons' response and force constants. A repeat uses VASP. Our own scripts take slopes where runs give only forces or Berry phases, impose symmetry and sum rules, find the modes, and apply Gonze and Lee's formulas."}, "notes": ["Our DFT code calculated the response to a field and the vibrations at Γ by perturbation theory in HSE06+D3, for the relaxed crystal. The force constants come from a coarser k-mesh than usual, and are corrected by the change that r²SCAN shows between the two."], "caution": "Some of these results are doubtful; see the notes after them.", "values": {"electronic_permittivity": null, "static_permittivity": null, "refractive_index": null, "birefringence": null, "lowest_optical_vibration_at_Γ_in_cm⁻¹": null, "highest_vibration_at_Γ_without_the_longitudinal_shift_in_cm⁻¹": null, "highest_vibration_at_Γ_with_the_longitudinal_shift_in_cm⁻¹": null}, "structure": {"cell": {"a": 10.962, "b": 3.937, "c": 4.273}, "sites": [["Sn", "4c", 0.1167, 0.25, 0.1185], ["S", "4c", 0.352, 0.25, 0.0198]], "relaxed_in": "HSE06+D3", "starting_structure": "a measured one from the Crystallography Open Database"}, "notes_on_the_results": {"notes": ["This tool's values are printed only as calculated, and are too unsure to count as results. The response to a field didn't converge with the k-points of our usual mesh, and no finer one was run.", "Electronic permittivity ε∞, with the ions held: 12.51 along a, 14.91 along b and 12.57 along c, with a mean of 13.33. Well below the gap and above the vibrations, the mean gives a refractive index of 3.651, and the birefringence is 0.325. Light that passes straight through the layers has indices of 3.545 and 3.862, which differ by 0.317.", "Born charges in e, as means over directions: Sn +3.85 (principal values +3.35, +4.03 and +4.18), S −3.85 (principal values −4.42, −4.18 and −2.97).", "Static permittivity, with the ions free and the cell held: 32.3 along a, 43.5 along b and 27.3 along c, with a mean of 34.4. For a field straight across the layers it is 32.3. Of the 21.0 that the ions add to the mean, 9.54 comes from the vibration at 160 cm⁻¹ (kinetic energy 79% S and 21% Sn), 6.32 from that at 187 cm⁻¹ (79% S and 21% Sn) and 3.14 from that at 195 cm⁻¹ (72% S and 28% Sn). The lowest vibration that adds 0.1 or more is at 72 cm⁻¹ (90% Sn), and adds 0.11. The polar vibrations' mean frequency, weighted by what each adds and taken over inverse squares, is 165 cm⁻¹.", "Optical vibrations at Γ, without the longitudinal shift, run from 46 to 300 cm⁻¹, and number 21. The lowest one's kinetic energy is 89% Sn and 11% S, and the highest one's 82% S and 18% Sn. With the field that a long polar wave brings, the highest frequency in any direction is 301 cm⁻¹."], "on_the_method": {"caveats": ["This tool's values are printed only as calculated, and are too unsure to count as results."]}}, "run_times": {"this_calculation": ["Our DFT code, HSE06+D3 DFPT Γ-point phonons with their ground state (8 atoms, 50 k-points): 9.4 min on 16 vCPUs (Intel Xeon).", "Our DFT code, r²SCAN DFPT Γ-point phonons with their ground state, 2 runs (8 atoms): 26 s (50 k-points) and 46 s (120 k-points) on 16 vCPUs (AMD EPYC).", "Our DFT code, HSE06 single point (8 atoms, 50 k-points): 55 s on 16 vCPUs (Intel Xeon).", "Our DFT code, HSE06 DFPT permittivity and Born charges with their ground state (8 atoms, 50 k-points): 8.8 min on 16 vCPUs (AMD EPYC).", "Our DFT code, r²SCAN DFPT permittivity and Born charges with their ground state (8 atoms, 50 k-points): 3.0 min on 4 vCPUs (Intel Xeon).", "Our DFT code, r²SCAN DFPT permittivity and Born charges with their ground state (8 atoms, 120 k-points, 2,200-point k-mesh for the field's response in a reduced basis, 3,744-point k-mesh for the sum of the electric susceptibility): 6.0 min on 16 vCPUs (AMD EPYC).", "Together these used 7.2 vCPU-hours."]}}